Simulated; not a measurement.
{"formula": "Sr2MnRh2", "space_group": "Immm", "property": "orbital make-up of the electronic states", "method": {"name": "r²SCAN, with Löwdin's projections of the states", "program": "our DFT code", "known_error": "In our tests on 61 crystals, our DFT code and VASP agreed within 0.05 eV on a centre and 1 point on a share nine times in ten, but another choice of orbitals often changes a share by 10 to 60% of itself, and typically moves a centre by 0.1 eV, or by 0.3 for an early metal's d and 0.7 for a metal's p."}, "notes": ["Our DFT code projects the states on free atoms' orbitals, made orthogonal by Löwdin's method, and our own script averages over energy, so counts and shares are approximate.", "A shell's centre is the mean energy of the middle 80% of its filled states, over all its element's atoms, and its marks are the means around their 10% and 90% points. Its count includes its share of the bonds, so a formally empty shell has one too.", "Energies are from the Fermi level, and states are counted down to −12 eV. A shell may have gaps between its marks, so its centre is a mean and needn't be a level. Weight in a distant band can pull a mark far out, and the centre too.", "Densities of states are of both spins, and are converged to about 5%, except beside narrow peaks and in dips. Those at the Fermi level are averaged over about 0.1 eV, so beside a steep edge they take in its tail.", "The rest of the states lies in shells that aren't named, such as most elements' outer s, or in no orbital, as between the atoms. Most metals' empty p shells aren't projected on, so their neighbours' counts and shares take in part of that weight.", "The empty d shell of Sr is projected on for the shares, and not for the counts.", "The d shell of Sr is wide enough to take in part of the neighbours' states, so its weight at the Fermi level can be too high.", "The remaining notes are on the crystal's structure and ground state.", "r²SCAN can give a metal moments that are too large, or that the real one lacks, and can choose the wrong order."], "values": {"filled_shells": {"Mn 3d": {"electrons_per_atom": 5.5, "centre_eV": -3.2, "lower_mark_eV": -3.8, "upper_mark_eV": -1.2}, "Rh 4d": {"electrons_per_atom": 8.8, "centre_eV": -1.81, "lower_mark_eV": -3.1, "upper_mark_eV": -0.8}}, "states_at_the_fermi_level_per_eV_per_atom": 0.43, "mean_states_per_eV_per_atom_in_ranges_from_the_fermi_level": {"−1.5 to 0 eV": 1.1, "−0.3 to 0 eV": 0.49, "0 to 0.3 eV": 0.45, "0 to 1.5 eV": 0.62}, "shares_at_the_fermi_level_percent": {"Rh 4d": 36, "Sr 4d": 27, "Mn 3d": 10, "the rest": 27}, "states_at_the_fermi_level_per_eV_per_atom_of_its_element": {"Sr 4d": 0.29, "Mn 3d": 0.22, "Rh 4d": 0.39}}, "structure": {"cell": {"a": 4.163, "b": 5.882, "c": 9.441}, "sites": [["Sr", "4i", 0, 0, 0.3026], ["Mn", "2b", 0, 0.5, 0.5], ["Rh", "4g", 0, 0.2534, 0]], "relaxed_in": "r²SCAN", "starting_structure": "a calculated one from the Alexandria database"}, "ground_state": {"method": "r²SCAN", "program": "our DFT code", "energy_above_hull_meV_per_atom": 12, "magnetic_order": "antiferromagnetic"}, "notes_on_the_results": {"notes": ["Within 1.5 eV of the Fermi level the density of states, per eV and atom and averaged over about 0.1 eV, is highest (2.83) at the lower end of that range. Within 1.5 eV of the Fermi level it is lowest (0.42) at +0.10 eV."]}, "run_times": {"this_property": ["Our DFT code, r²SCAN single point with density of states, 2 runs (10 atoms, 245 k-points, 1,440-point k-mesh for the density of states, spin-polarised): 2.0 min each on 16 vCPUs (AMD EPYC).", "Of these, the runs added for the analysis of the shells (methods run: r²SCAN) used 32 vCPU-minutes.", "Of these, the runs added for the analysis of the Fermi level (methods run: r²SCAN) used 32 vCPU-minutes.", "A calculation may also rest on runs that weren't added for it."]}}